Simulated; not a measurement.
{"formula": "Ag2NiGaF8", "space_group": "P2/m", "property": "band gap and magnetic moments under pressure", "method": {"name": "r²SCAN+U (U = 2.4 eV on Ni), from cells of slightly less and more volume with the shape and atoms relaxed, at 0 K", "program": "dft", "known_error": "In our tests of r²SCAN on nine mostly stiff crystals without moments, the gap's dE/d ln V was on average 1.0 eV from the measured one and its dE/dP 7 meV per GPa, though a soft crystal's error per GPa can be many times that, and those tests say nothing of a magnet's slopes."}, "notes": ["The remaining notes are on the crystal's structure and ground state.", "r²SCAN+U can choose the wrong magnetic order, or give one to a crystal that really has none."], "caution": "Some of these results are doubtful; see the notes after them.", "values": {"gap_slope_with_pressure_meV_per_GPa": -3.1, "gap_slope_with_log_volume_eV": 0.13, "least_direct_gap_slope_with_log_volume_eV": -1.47, "log_moment_slope_with_log_volume": -0.01, "hydrostatic_bulk_modulus_GPa": 40.8}, "structure": {"cell": {"a": 5.093, "b": 6.25, "c": 5.068, "beta": 94.18}, "sites": [["Ag", "2i", 0, 0.2571, 0], ["Ni", "1g", 0.5, 0, 0.5], ["Ga", "1h", 0.5, 0.5, 0.5], ["F", "2m", 0.1861, 0, 0.2472], ["F", "2n", 0.1875, 0.5, 0.2772], ["F", "4o", 0.3668, 0.2668, 0.6953]], "relaxed_in": "r²SCAN+U (U = 2.4 eV on Ni)", "starting_structure": "a calculated one from the Alexandria database"}, "ground_state": {"method": "r²SCAN+U", "program": "dft", "energy_above_hull_meV_per_atom": 55, "band_gap_eV": 0.11, "magnetic_order": "ferromagnetic"}, "notes_on_the_results": {"notes": ["With 1% less and more volume (steps of 0.01 in ln V), and the shape and atoms relaxed, in the same magnetic order, the pressure changes by +0.43 and −0.39 GPa, which is a bulk modulus of 40.8 GPa. Each 1% of volume changes a by 0.53%, b by 0.13% and c by 0.34%, and the angles too.", "The r²SCAN+U gap changes by −2 meV when squeezed and by 0 meV when stretched, so dE/d ln V is 0.13 eV and dE/dP is −3.1 meV per GPa. The two sides differ, so that slope is rough.", "The least direct gap changes by +13 meV when squeezed and by −16 meV when stretched, so its dE/d ln V is −1.47 eV and its dE/dP is 36.1 meV per GPa.", "The integral of the spin density's size, which is 0.26 μB per atom, changes by +0.01% when squeezed and by −0.01% when stretched, so d ln m/d ln V is −0.01. The net moment doesn't change.", "A slope of under 1 eV in the volume is within the method's error, so even its sign is unsure.", "The remaining notes are on the crystal's structure and ground state.", "The crystal has moments on Ag, which has no U, and in our tests on such compounds so narrow a gap in r²SCAN+U was typically a seventh of HSE06's."]}, "run_times": {"this_property": ["r²SCAN+U relaxation in a fixed cell, 9 runs (12 atoms, 240 k-points, spin-polarised): from 14 s (1 step) to 43 s (5 steps) on 16 vCPUs (AMD EPYC), summing to 4.2 min.", "r²SCAN+U single point with band energies, 3 runs (12 atoms, 240 k-points, spin-polarised): from 23 s (bands at 258 k-points) to 30 s (bands at 259 k-points) on 16 vCPUs (AMD EPYC), summing to 81 s.", "Together these used 89 vCPU-minutes."]}}